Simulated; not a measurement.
{"formula": "FeRh2", "space_group": "P-3m1", "property": "magnetic ground state among collinear orders", "method": {"name": "r²SCAN", "program": "dft", "known_error": "On metals of V to Ni other than oxides and halides in our tests, it told rightly whether a magnet has a net moment or is an antiferromagnet in 82 of 96, made strong magnets' net moments 14% too large on average, and gave moments to 13 of 22 that have no magnetic order. Its competing phases and elements may have used any of our builds. Put on one zero, their energies agreed within 0.13 meV per atom in nine of ten, but about one magnetic run in fifty ended in another state."}, "notes": ["The moments are spins alone, and a site's is that within a sphere whose radius is about 0.4 of its atom's shortest bond.", "r²SCAN puts the magnetic metals Cr, Fe and Co too low in energy beside many of their compounds, so one that has been made can seem unstable, most of all where that element is among its competing phases.", "Plain r²SCAN's moments in the antiferromagnetic metals that we tested were about right where the measured ones are large, but 1 to 2 μB too high where those are about 2 μB or less. Plain r²SCAN also gives moments, small or large, to many metals that have no magnetic order."], "caution": "Some of these results are doubtful; see the notes after them.", "values": {"magnetic_order": "antiferromagnetic", "kind_of_order_is_decided_in_this_method": true, "net_moment_μB_per_formula_unit": 0.0, "site_moments_μB": {"Fe": [3.21, -3.21], "Rh": [0.46, -0.46]}, "list_of_orders": [{"order": "the ground state's order (spins opposed in none of the Fe–Fe pairs at 2.69 Å, none at 4.66 Å and all at 6.41 Å)", "energy_meV_per_magnetic_atom": -38}, {"order": "parallel spins", "energy_meV_per_magnetic_atom": 0}, {"order": "spins opposed in 1/3 of the Fe–Fe pairs at 2.69 Å, 2/3 at 4.66 Å and none at 6.41 Å", "energy_meV_per_magnetic_atom": 25}, {"order": "spins opposed in 2/3 of the Fe–Fe pairs at 2.69 Å, 1/3 at 4.66 Å and none at 6.41 Å", "energy_meV_per_magnetic_atom": 57}]}, "structure": {"cell": {"a": 2.697, "c": 6.4}, "sites": [["Fe", "1a", 0, 0, 0], ["Rh", "2d", "1/3", "2/3", 0.3199]], "relaxed_in": "r²SCAN", "starting_structure": "a calculated one from the Alexandria database"}, "ground_state": {"method": "r²SCAN", "program": "dft", "energy_above_hull_meV_per_atom": 108}, "notes_on_the_results": {"notes": ["By their coarse meshes of k-points, the list's energies can be several meV off.", "Another structure of this formula, one from Alexandria in space group Cmmm, lies 48 meV per atom below the crystal.", "Spins are parallel out to 5.39 Å, and opposed in all of the Fe–Fe pairs at 6.40 Å and in all at 6.94 Å. The spins form alternating (001) layers, 6.4 Å apart.", "This is the lowest state found from eight collinear starts. The list's distances and energies, per Fe, are from rougher runs with fewer k-points, on the structure relaxed from parallel spins. With the two compared states relaxed and with the full k-points, this state lies 40 meV per Fe below parallel spins. The list leaves out further states, from +67 up."]}}